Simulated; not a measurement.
{"film": "amorphous SiOₓ with x = 1.5", "guest": "Rh", "charge": "0", "method": "Plane-wave PAW DFT in our DFT code, at Γ, in fixed periodic cells with one added atom of the guest. Many starts were proposed by a learned potential, and r²SCAN found every structure here, with a cutoff of 330 eV, coarse grids and a held total spin. Energies are single points at those structures, with a free spin and the program's search for lower electronic states, in r²SCAN, r²SCAN+rVV10 and PBEsol at 570 eV, and in HSE06 and DD-PBE0 at 510 eV. (The cutoffs are smooth, and the program's warnings quote their upper ends, 10% higher.) Another method may prefer another site, spin or path than r²SCAN's. DD-PBE0 is PBE0 with 1/ε∞ of exact exchange, here 0.39. A full shell with a wide gap was tested for a magnetic state only in r²SCAN. There is no spin–orbit coupling, and no thermal or zero-point term. A cell's highest filled and lowest empty Kohn–Sham levels are given where they lie at the guest, shifted for its images, which can put them outside the gap.", "cells": "The film is modelled by 5 periodic cells, with no surface, which were chosen from 12 for a low energy and a wide gap. Each was built from chosen groups, with no dangling bond, by Wooten, Winer and Weaire's bond switching on our own rough springs, at a chosen 2.2 g/cm³, so its chemistry is assumed, and a deposited film has more defects. The learned potential PET-MAD-S 1.6 then relaxed each, with or without a brief anneal, and kept whichever of 60 or more local disturbances lowered it, and r²SCAN+rVV10 relaxed it to zero stress. This record uses 2 of them.", "check_against_measurements": "This film and charge haven't been checked. In the method's main check, which it missed, singly charged ions' barriers in SiO₂ and As₂Se₃ were about a quarter too low. Six looser comparisons were from 56% too low to 31% too high, and four disputed or doubtful measurements were missed by factors of 2 to 9.", "known_errors": "Cells' barriers scatter by a median 21% of their mean. A missed chain leaves a barrier too high, and a missed site too low. Searched twice as hard from another seed, 11 barriers under 2.8 eV moved by a mean of 7% (37% at worst). Higher ones are usually too high: 11 moved by a mean of 12% (39% at worst), mostly downwards. The RPA, at r²SCAN's structures, differed from 113 full shells' barriers by a mean of 4%, and VASP's r²SCAN from 14 barriers by 1%. In cells four times as large, 9 barriers at charge +1 moved by a mean of 1.4%, and 3 other saddles weren't found again. Real films have rarer and deeper traps, and other defects, than a few small cells do.", "film_alone": {"atoms_in_a_cell": {"Si": 44, "O": 66}, "density_g_per_cm3": 2.22, "r²SCAN_permittivity_at_Γ_as_a_median_of_three_cells": {"static": 4.45, "optical": 2.58}, "gap_at_Γ_eV": {"r²SCAN": 3.25, "r²SCAN+rVV10": 3.2, "PBEsol": 2.83, "HSE06": 4.02, "DD-PBE0": 5.84}}, "definitions": "A cell's barrier is the highest top on the lowest chain of hops found that takes the guest from its lowest site to a site at least 10 Å away, and counts from the lowest site. The search, in r²SCAN, pulled the guest from the low sites in many directions, ran elastic bands between some of them, converged the saddles that mattered, and relaxed to both sides of each. The other methods were run only at the first site and r²SCAN's one or two highest tops, so they can miss their own highest. It's that atom's own barrier, with no field and no other defect. The charge is the whole cell's, and the barrier has no correction for its images. The film's strain energy is that of its atoms as they stand, with the guest taken away, over the untouched film. Its lasting change compares the last site with the first, each emptied and relaxed. Two of the film's atoms count as bonded up to 0.33 Å over their covalent radii's sum, unless both are Si, Ge, B or P and they share two or more N, O or C neighbours. A bond is listed as broken or made only if their distance also changes by over 0.5 Å, and a metal's contacts with metals, Si or Ge aren't listed.", "this_charge's_mean_energy_over_the_stablest_at_mid-gap_eV": {"r²SCAN": 0.0, "HSE06": 0.0}, "mean_barrier_eV": {"r²SCAN": 2.22, "r²SCAN+rVV10": 2.22, "PBEsol": 2.36, "HSE06": 2.05, "DD-PBE0": 1.93}, "methods_spread_percent_of_r²SCAN's": 19, "methods_agree_on_the_cells'_order": false, "rates": {"about": "log₁₀ of the rate a second of such a move, from each method's mean barrier, with an assumed prefactor of 10¹³ a second, no field, and the film and the charge unchanged. An error of 0.2 eV is 1.5 powers of ten at 400 °C.", "100 °C": {"r²SCAN": -17.0, "r²SCAN+rVV10": -17.0, "PBEsol": -18.9, "HSE06": -14.7, "DD-PBE0": -13.1, "r²SCAN's_slowest_and_fastest_cells": [-18.7, -15.2]}, "400 °C": {"r²SCAN": -3.6, "r²SCAN+rVV10": -3.6, "PBEsol": -4.7, "HSE06": -2.3, "DD-PBE0": -1.4, "r²SCAN's_slowest_and_fastest_cells": [-4.6, -2.6]}}, "by_cell": {"cell 1": {"search": "8 paths that a learned potential proposed, 471 pulls (125 of them drawing together atoms of the film that had lost a bond) and 9 bands met 193 sites and 64 converged saddles, in 20,352 force calls, of which the last 4,017 gained little or nothing.", "barrier_eV": {"r²SCAN": 2.09, "r²SCAN+rVV10": 2.08, "PBEsol": 2.49, "HSE06": 1.9, "DD-PBE0": 1.76}, "r²SCAN": {"lowest_site": {"film's_bonds_changed": {"broken": {"Si–Si": 2, "Si–O": 1}, "made": {"Si–O": 2}}, "neighbours_Å": "Si 2.13, Si 2.28, Si 2.33, O 2.34, Si 2.46, Si 2.50", "cell's_moment_μB": 1.0, "guest's_Hirshfeld_moment_μB": 0.37, "highest_filled_level": {"over_the_film's_valence_edge_eV": 1.63}, "lowest_empty_level": {"over_the_film's_valence_edge_eV": 2.41, "share_on_the_guest": 0.33}, "film's_strain_energy_eV": 4.62, "atoms_within_3.6_Å_of_the_guest_xyz": "Si -1.59 -1.33 -0.48; Si -0.85 1.65 -1.33; Si 1.29 -1.41 -1.33; O 1.20 1.29 1.53; Si 0.42 0.13 2.42; Si -0.26 -1.96 1.53; O -1.66 2.69 -0.29; O 0.34 2.50 -2.03; O 2.51 -0.64 -2.08; O 2.02 -2.64 -0.46; O -1.94 -1.99 -1.92; O -0.83 0.87 3.16; O -1.93 1.38 -2.56; O 0.59 -2.32 -2.54; O -3.15 -1.61 0.38"}, "highest_top": {"distance_from_the_lowest_site_Å": 5.0, "film's_bonds_changed_since_then": {"broken": {"Si–O": 1}, "made": {"Si–Si": 2}}, "neighbours_Å": "O 2.36, O 2.37, O 2.42, Si 2.42, Si 2.53", "cell's_moment_μB": 1.0, "guest's_Hirshfeld_moment_μB": 0.92, "highest_filled_level": {"over_the_film's_valence_edge_eV": 1.64, "share_on_the_guest": 0.63}, "lowest_empty_level": {"over_the_film's_valence_edge_eV": 2.35, "share_on_the_guest": 0.71}, "film's_strain_energy_eV": 0.55, "atoms_within_3.6_Å_of_the_guest_xyz": "O -0.97 1.83 -1.12; O 1.35 -1.67 1.00; O 0.38 2.10 1.14; Si -0.54 1.06 2.11; Si -2.04 -0.72 1.31; Si 0.10 -2.75 0.93; O -1.32 -2.20 1.49; Si -0.39 2.97 -0.02; O 0.03 -3.08 -0.65; O -3.07 -0.72 0.01; O 0.54 0.48 3.20; Si 2.93 -1.56 0.53; O 1.60 0.28 -3.00; Si 3.47 0.59 -0.15"}, "hops": [{"neighbours_at_the_top_Å": "Si 2.20, Si 2.23, O 2.29, Si 2.31, O 2.33", "neighbours_there_Å": "Si 2.23, Si 2.27, Si 2.30, Si 2.35, Si 2.36", "guest_moves_Å": 3.9, "film's_largest_move_Å": 1.3, "lesser_sites_passed": 4}, {"neighbours_at_the_top_Å": "Si 2.17, Si 2.17, O 2.32, Si 2.55, Si 2.92, Si 2.97", "neighbours_there_Å": "Si 2.21, Si 2.22, O 2.25", "guest_moves_Å": 3.5, "film's_largest_move_Å": 1.3, "lesser_sites_passed": 2}, {"neighbours_at_the_top_Å": "O 2.36, O 2.37, O 2.42, Si 2.42, Si 2.53", "neighbours_there_Å": "Si 2.18, Si 2.24, O 2.44, O 2.64, Si 2.80", "guest_moves_Å": 2.3, "film's_largest_move_Å": 0.9}, {"neighbours_at_the_top_Å": "Si 2.11, O 2.15, Si 2.22", "neighbours_there_Å": "Si 2.15, Si 2.23, O 2.34, Si 2.35", "guest_moves_Å": 3.8, "film's_largest_move_Å": 1.3, "lesser_sites_passed": 2}, {"neighbours_at_the_top_Å": "Si 2.18, Si 2.19, O 2.28, Si 2.32, O 2.49", "neighbours_there_Å": "Si 2.13, Si 2.21, Si 2.27, O 2.27, O 2.37", "guest_moves_Å": 3.9, "film's_largest_move_Å": 1.0, "lesser_sites_passed": 4}, {"neighbours_at_the_top_Å": "Si 2.19, Si 2.20, Si 2.35, O 2.52", "neighbours_there_Å": "Si 2.18, Si 2.22, Si 2.22, O 2.63", "guest_moves_Å": 2.4, "film's_largest_move_Å": 1.6, "lesser_sites_passed": 2}], "film's_bonds_changed_at_the_end": {"broken": {"Si–O": 1, "Si–Si": 1}, "made": {"Si–Si": 2}}, "lasting_change_in_the_film_eV": 0.0}}, "cell 2": {"search": "4 paths that a learned potential proposed, 198 pulls (62 of them drawing together atoms of the film that had lost a bond) and 6 bands met 94 sites and 18 converged saddles, in 7,406 force calls, of which the last 3,675 gained little or nothing.", "barrier_eV": {"r²SCAN": 2.35, "r²SCAN+rVV10": 2.36, "PBEsol": 2.24, "HSE06": 2.2, "DD-PBE0": 2.1}, "r²SCAN": {"lowest_site": {"film's_bonds_changed": {"broken": {"Si–Si": 2}}, "neighbours_Å": "Si 2.18, Si 2.23, Si 2.36, O 2.55, Si 2.73", "cell's_moment_μB": 1.0, "guest's_Hirshfeld_moment_μB": 0.25, "highest_filled_level": {"over_the_film's_valence_edge_eV": 0.59, "share_on_the_guest": 0.24}, "lowest_empty_level": {"over_the_film's_valence_edge_eV": 1.71}, "film's_strain_energy_eV": 3.45, "atoms_within_3.6_Å_of_the_guest_xyz": "Si -0.50 0.45 -2.08; Si 0.57 -2.13 -0.29; Si -2.28 -0.52 0.27; O 2.42 0.63 0.52; Si 0.61 -1.71 2.04; O -0.67 2.90 0.42; O -1.27 1.92 -2.07; Si 2.48 -0.28 1.92; O -2.52 -0.60 1.91; O 2.02 -2.40 -0.99; O -0.43 -3.16 -1.04; O -0.09 1.96 2.74; O -1.23 -0.53 -3.16; Si -1.42 -0.89 3.07; Si -1.67 2.96 -0.86"}, "highest_top": {"distance_from_the_lowest_site_Å": 3.1, "film's_bonds_changed_since_then": {"made": {"Si–Si": 2}}, "neighbours_Å": "Si 2.18, Si 2.22, O 2.51, Si 2.98", "cell's_moment_μB": 1.0, "guest's_Hirshfeld_moment_μB": 0.52, "highest_filled_level": {"over_the_film's_valence_edge_eV": 0.57, "share_on_the_guest": 0.29}, "lowest_empty_level": {"over_the_film's_valence_edge_eV": 1.38, "share_on_the_guest": 0.49}, "film's_strain_energy_eV": 2.24, "atoms_within_3.6_Å_of_the_guest_xyz": "Si -0.12 -2.01 -0.83; Si -1.25 0.32 -1.81; O 1.97 0.73 1.38; O 1.71 2.15 -0.73; O 0.22 -2.80 0.58; O -0.39 1.60 -2.46; Si 1.23 1.60 -2.19; O 1.88 0.12 -2.51; Si -3.10 0.16 -0.43; Si 1.74 -0.24 2.69; Si 1.26 -2.37 1.77; Si 2.14 2.26 0.81; Si 1.59 -1.52 -2.50; O -3.06 1.10 0.88; O -3.11 -1.39 0.07"}, "hops": [{"top_eV": 1.42, "top_is": "the highest point of a pull or a band, as no saddle converged", "neighbours_at_the_top_Å": "Si 2.21, Si 2.23, O 2.52, Si 2.53, Si 2.81, Si 2.94", "next_site_eV": 0.64, "neighbours_there_Å": "Si 2.25, Si 2.26, Si 2.35, Si 2.45, O 2.56", "guest_moves_Å": 1.4, "film's_largest_move_Å": 1.2}, {"top_eV": 2.35, "neighbours_at_the_top_Å": "Si 2.18, Si 2.22, O 2.51, Si 2.98", "next_site_eV": 1.18, "neighbours_there_Å": "Si 2.17, Si 2.23, Si 2.27", "guest_moves_Å": 3.2, "film's_largest_move_Å": 1.1, "lesser_sites_passed": 2}, {"top_eV": 2.18, "neighbours_at_the_top_Å": "Si 2.21, Si 2.23, O 2.67", "next_site_eV": 1.78, "neighbours_there_Å": "Si 2.12, Si 2.29, Si 2.30, O 2.49", "guest_moves_Å": 2.9, "film's_largest_move_Å": 2.0, "lesser_sites_passed": 3}, {"top_eV": 2.13, "neighbours_at_the_top_Å": "Si 2.17, Si 2.27, Si 2.30, O 2.34, Si 2.54, Si 2.92", "next_site_eV": 1.27, "neighbours_there_Å": "Si 2.24, Si 2.31, Si 2.38, O 2.40, Si 2.44, O 2.67, Si 2.78", "guest_moves_Å": 1.6, "film's_largest_move_Å": 1.3, "lesser_sites_passed": 1}, {"top_eV": 2.31, "neighbours_at_the_top_Å": "Si 2.07, O 2.23, Si 2.27, Si 2.28", "next_site_eV": 0.45, "neighbours_there_Å": "Si 2.24, Si 2.36, Si 2.44, Si 2.46, Si 2.81", "guest_moves_Å": 3.9, "film's_largest_move_Å": 1.9, "lesser_sites_passed": 3}], "film's_bonds_changed_at_the_end": {"made": {"Si–Si": 1}}, "lasting_change_in_the_film_eV": 0.0}}}, "run_times": ["further relaxations at one charge, in r²SCAN at the searches' cutoff, in our DFT code, 2 runs (111 atoms): 164 to 172 s each on one H100.", "a stretch of the search for hops, in r²SCAN at the searches' cutoff, in our DFT code, 4 runs (111 atoms): 726 to 3,604 s each on one H100.", "searches for saddles and their ends with a learned potential, and not DFT, 4 runs (111 atoms): 363 to 515 s each on one shared H100.", "saddles from proposed paths, in r²SCAN at the searches' cutoff, in our DFT code, 2 runs (111 atoms): 145 to 283 s each on one H100.", "bands that could complete a lower chain, in r²SCAN at the searches' cutoff, in our DFT code (111 atoms): 33 s on one H100.", "single points in r²SCAN, with the search for lower states, in our DFT code, 7 runs (110 to 111 atoms): 176 to 660 s each on 8 vCPUs (AMD EPYC, AMD EPYC 9755, Intel Xeon).", "single points in r²SCAN, then r²SCAN+rVV10, then PBEsol, with the search for lower states, in our DFT code, 6 runs (111 atoms): 177 to 592 s each on 8 vCPUs (AMD EPYC 9755, Intel Xeon).", "single points in HSE06, then DD-PBE0, with the search for lower states, in our DFT code, 6 runs (111 atoms): 24 to 34 s each on one H100.", "relaxations of the film with the guest taken out, in r²SCAN at the searches' cutoff, in our DFT code, 2 runs (110 atoms): 198 to 340 s each on 4 vCPUs (AMD EPYC 9755)."]}